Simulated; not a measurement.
{"material": "amorphous Nb₂Si₂O₉ on InGaSb₂", "family": "amorphous insulators on silicon, germanium and other cubic channels", "design": {"channel": "InGaSb2", "host": "Si", "guest": "Nb", "share": 0.5, "nitrogen": 0}, "what": "one periodic stack of amorphous Nb₂Si₂O₉ and InGaSb₂(001), with two interfaces", "formula": "Ga24In24Nb26O129Sb40Si26", "method": "A stack is periodic, with two abrupt interfaces on InGaSb₂(001), and has no native oxide, interlayer, hydrogen or fixed charge. Both of the channel's faces end in Ga and In. The insulator has just enough extra anions to take the electrons of the faces' cut bonds. The channel is an unstrained, ordered cell of eight atoms, and not a random alloy. The insulator was melted and quenched between the faces by the learned potential PET-MAD, with every mass set to 25 u, under restraints that keep the channel whole, its back bonds free of anions, the anions apart and the film unpolarised. Then r²SCAN relaxed it for up to about eight steps at one k-point, with the channel's inner planes held, and lined up the two sides by the potentials at their atoms. The insulator's edges are medians over 6 cells of the glass alone, which PET-MAD quenched and r²SCAN relaxed. They are from PBE0 with 1/ε∞ of exact exchange, in one snapshot of PET-MAD's zero-point and 300 K vibrations. The channel's edges are HSE06's at r²SCAN's lattice, with the valence edge raised as spin–orbit coupling raises r²SCAN's. The code is our DFT code, but for the channel's lattice and spin–orbit shift and the glass's ε∞, which are VASP's.", "check_against_measurements": {"summary": "This method failed its check, against internal photoemission from one group on 12 channels and photoemission from seven groups on silicon. Between channels, a change in the insulator's conduction edge over the channel's valence edge was 0.68 eV off (root mean square), where 0.5 was allowed and predicting no change gives 0.70. A change of insulator was 0.69 eV off for electrons, against 0.64, and 0.87 for holes, against 0.92. Without silica, both were about twice as far off as predicting no change. Against internal photoemission, the conduction edges of insulators other than silica lay 0.5 eV too low on silicon, on average, and 0.5 eV too high on germanium. Barriers for holes were 0.7 eV too high on average, and Al₂O₃'s and HfO₂'s on silicon 0.9 to 2.3 eV too high. Nine of the alloy channels weren't compared, SiGe among them. The channel's gap, which the barrier for electrons subtracts, is unchecked, as are the density, the permittivity and the bonds.", "properties": {}}, "caveats": ["The potential feels no long-range field, and it sets where the ions near the interface end up, and so the interface's dipole. Melting eight pairs again in r²SCAN moved their mean barriers by up to 0.7 eV, and the standard errors leave that out.", "A stack has a gap if r²SCAN gives it over 0.3 eV at its one k-point. The others are averaged in, and the mean is unsound if they are the majority.", "By our own rule, a cell is partly crystallised if its cations' strongest Bragg peak is over half a perfect crystal's. Glassy ones have 0.15 to 0.4 of it, and some lie between.", "The hybrid's gaps of these glasses can miss those of real films by about 2 eV either way. Silica's is 9.9 eV against a measured 8.9 (Afanas'ev and Stesmans, 2000)."], "caution": "Some of these results are doubtful; see the notes after them.", "this_stack": {"electron_barrier_ev": 1.686, "hole_barrier_ev": 4.894, "r2scan_gap_at_one_k_point_ev": 0.649}, "mean_of_all_stacks": {"electron_barrier_ev": 2.028, "hole_barrier_ev": 4.547, "percent_with_a_gap": 90.0}, "partly_crystallised": false, "strongest_bragg_peak_of_the_cations": 0.146, "mean_atom_of_the_channel_faces": {"bonds_to_insulator_anions": 2.062, "bonds_to_insulator_cations": 0.125, "bonds_along_the_face": 0.0, "share_with_under_four_bonds": 0.062}, "largest_force_left_ev_angstrom": 0.118, "quench_ps": 13.8, "structure_from_learned_potential": {"lattice_angstrom": [[12.697, 0.0, 0.0], [0.0, 12.697, 0.0], [0.0, 0.0, 37.319]], "sites_fractional": [["Ga", 0.9877, 0.953, 0.4371], ["In", 0.2755, 0.2512, 0.4241], ["Ga", 0.0072, 0.523, 0.4231], ["In", 0.2258, 0.7261, 0.4218], ["Ga", 0.4619, 0.9708, 0.4202], ["In", 0.7666, 0.2538, 0.4172], ["Ga", 0.5193, 0.5245, 0.4171], ["In", 0.7699, 0.7564, 0.4304], ["Sb", 0.1099, 0.3645, 0.3877], ["Sb", 0.3831, 0.1207, 0.377], ["Sb", 0.108, 0.8722, 0.3835], ["Sb", 0.3771, 0.6237, 0.3797], ["Sb", 0.6145, 0.3713, 0.3806], ["Sb", 0.891, 0.1036, 0.3854], ["Sb", 0.6187, 0.8691, 0.3871], ["Sb", 0.8833, 0.6333, 0.3802], ["Ga", 0.9966, 0.2438, 0.3423], ["In", 0.2424, 0.9944, 0.3398], ["Ga", 0.9992, 0.7517, 0.3389], ["In", 0.2402, 0.4876, 0.3418], ["Ga", 0.499, 0.2484, 0.338], ["In", 0.7454, 0.9971, 0.3418], ["Ga", 0.5021, 0.7512, 0.3412], ["In", 0.7513, 0.501, 0.3401], ["Sb", 0.1164, 0.125, 0.2977], ["Sb", 0.3836, 0.375, 0.2977], ["Sb", 0.1164, 0.625, 0.2977], ["Sb", 0.3836, 0.875, 0.2977], ["Sb", 0.6164, 0.125, 0.2977], ["Sb", 0.8836, 0.375, 0.2977], ["Sb", 0.6164, 0.625, 0.2977], ["Sb", 0.8836, 0.875, 0.2977], ["Ga", 0.0, 0.0, 0.2552], ["In", 0.25, 0.25, 0.2552], ["Ga", 0.0, 0.5, 0.2552], ["In", 0.25, 0.75, 0.2552], ["Ga", 0.5, 0.0, 0.2552], ["In", 0.75, 0.25, 0.2552], ["Ga", 0.5, 0.5, 0.2552], ["In", 0.75, 0.75, 0.2552], ["Sb", 0.1164, 0.375, 0.2127], ["Sb", 0.3836, 0.125, 0.2127], ["Sb", 0.1164, 0.875, 0.2127], ["Sb", 0.3836, 0.625, 0.2127], ["Sb", 0.6164, 0.375, 0.2127], ["Sb", 0.8836, 0.125, 0.2127], ["Sb", 0.6164, 0.875, 0.2127], ["Sb", 0.8836, 0.625, 0.2127], ["Ga", 0.0, 0.25, 0.1701], ["In", 0.25, 0.0, 0.1701], ["Ga", 0.0, 0.75, 0.1701], ["In", 0.25, 0.5, 0.1701], ["Ga", 0.5, 0.25, 0.1701], ["In", 0.75, 0.0, 0.1701], ["Ga", 0.5, 0.75, 0.1701], ["In", 0.75, 0.5, 0.1701], ["Sb", 0.1164, 0.125, 0.1276], ["Sb", 0.3836, 0.375, 0.1276], ["Sb", 0.1164, 0.625, 0.1276], ["Sb", 0.3836, 0.875, 0.1276], ["Sb", 0.6164, 0.125, 0.1276], ["Sb", 0.8836, 0.375, 0.1276], ["Sb", 0.6164, 0.625, 0.1276], ["Sb", 0.8836, 0.875, 0.1276], ["Ga", 0.005, 0.9954, 0.0864], ["In", 0.2421, 0.2532, 0.0845], ["Ga", 0.0015, 0.5001, 0.0847], ["In", 0.2359, 0.7619, 0.084], ["Ga", 0.5002, 0.0028, 0.0849], ["In", 0.7353, 0.2658, 0.0891], ["Ga", 0.4912, 0.5125, 0.0871], ["In", 0.7545, 0.7448, 0.0833], ["Sb", 0.1069, 0.3724, 0.0392], ["Sb", 0.3786, 0.127, 0.044], ["Sb", 0.1258, 0.9011, 0.0398], ["Sb", 0.3749, 0.6315, 0.0451], ["Sb", 0.6229, 0.4034, 0.0472], ["Sb", 0.8724, 0.1307, 0.0563], ["Sb", 0.6171, 0.8772, 0.0426], ["Sb", 0.8912, 0.6201, 0.0403], ["Ga", 0.9468, 0.2577, 0.0077], ["In", 0.2891, 0.0099, 0.9865], ["Ga", 0.0272, 0.7487, 0.005], ["In", 0.2896, 0.4623, 0.0045], ["Ga", 0.5039, 0.2655, 0.0136], ["In", 0.7745, 0.9963, 0.008], ["Ga", 0.4666, 0.7864, 0.004], ["In", 0.7731, 0.4792, 0.9941], ["O", 0.4013, 0.3627, 0.5137], ["O", 0.2884, 0.4573, 0.8292], ["O", 0.5615, 0.0546, 0.7541], ["O", 0.197, 0.6294, 0.5448], ["Nb", 0.3097, 0.3076, 0.6195], ["Si", 0.6819, 0.5471, 0.8472], ["Si", 0.6907, 0.6735, 0.7435], ["O", 0.0827, 0.4725, 0.5044], ["O", 0.1844, 0.1028, 0.749], ["O", 0.3617, 0.3752, 0.4428], ["O", 0.8493, 0.6679, 0.6451], ["O", 0.0468, 0.0572, 0.4619], ["O", 0.4565, 0.3307, 0.9176], ["O", 0.7253, 0.0179, 0.8739], ["Si", 0.8167, 0.9326, 0.8628], ["Si", 0.2186, 0.5942, 0.768], ["Nb", 0.0271, 0.3504, 0.6102], ["O", 0.5995, 0.1895, 0.9825], ["O", 0.817, 0.3122, 0.9858], ["O", 0.8564, 0.8588, 0.895], ["Si", 0.5027, 0.4091, 0.9478], ["Nb", 0.8816, 0.2208, 0.6538], ["O", 0.5765, 0.6174, 0.7387], ["Si", 0.702, 0.7651, 0.8181], ["O", 0.7661, 0.5785, 0.7573], ["Si", 0.6382, 0.1019, 0.7236], ["Nb", 0.7076, 0.2438, 0.9556], ["O", 0.5022, 0.4926, 0.4692], ["Si", 0.3602, 0.071, 0.4845], ["O", 0.6958, 0.311, 0.7629], ["O", 0.195, 0.6512, 0.8071], ["O", 0.5078, 0.4518, 0.7869], ["O", 0.1444, 0.0388, 0.8861], ["Nb", 0.6256, 0.1298, 0.868], ["Nb", 0.3121, 0.1761, 0.7612], ["O", 0.8981, 0.0744, 0.6785], ["O", 0.7853, 0.3101, 0.466], ["O", 0.4819, 0.5298, 0.937], ["O", 0.6212, 0.2561, 0.841], ["Nb", 0.8398, 0.2628, 0.7527], ["O", 0.3684, 0.8652, 0.435], ["O", 0.6927, 0.2177, 0.9069], ["O", 0.4568, 0.8022, 0.4963], ["Si", 0.955, 0.8247, 0.7533], ["O", 0.5232, 0.6029, 0.6249], ["O", 0.9261, 0.7193, 0.7747], ["O", 0.3408, 0.6826, 0.9434], ["O", 0.8735, 0.6631, 0.5482], ["O", 0.0687, 0.8549, 0.9069], ["O", 0.5722, 0.7536, 0.5778], ["Si", 0.5168, 0.6975, 0.8587], ["O", 0.2929, 0.2102, 0.8776], ["O", 0.3333, 0.2664, 0.572], ["Si", 0.072, 0.675, 0.7117], ["Nb", 0.0598, 0.0615, 0.773], ["O", 0.4357, 0.376, 0.985], ["O", 0.3578, 0.45, 0.6088], ["O", 0.5429, 0.391, 0.6556], ["O", 0.3452, 0.581, 0.7651], ["Si", 0.8372, 0.5236, 0.904], ["O", 0.7192, 0.5178, 0.8871], ["O", 0.0697, 0.6518, 0.9182], ["O", 0.897, 0.8776, 0.5279], ["O", 0.113, 0.6636, 0.6715], ["Si", 0.4662, 0.658, 0.9383], ["Si", 0.5067, 0.1007, 0.7897], ["O", 0.3493, 0.7818, 0.556], ["Nb", 0.0235, 0.1006, 0.8647], ["O", 0.9819, 0.0426, 0.9197], ["O", 0.9961, 0.1763, 0.9713], ["O", 0.1135, 0.0862, 0.5345], ["Si", 0.8209, 0.4249, 0.4799], ["O", 0.8385, 0.5021, 0.9457], ["O", 0.1585, 0.9768, 0.9566], ["O", 0.0419, 0.3511, 0.5596], ["O", 0.2954, 0.5304, 0.4862], ["O", 0.0921, 0.1053, 0.8185], ["O", 0.9744, 0.2098, 0.6125], ["O", 0.5797, 0.6334, 0.5126], ["O", 0.6833, 0.7619, 0.7749], ["O", 0.3882, 0.1495, 0.5174], ["O", 0.9374, 0.7594, 0.9644], ["O", 0.816, 0.8639, 0.6665], ["O", 0.1761, 0.6669, 0.7368], ["O", 0.2665, 0.6621, 0.6083], ["O", 0.9948, 0.5809, 0.7247], ["Si", 0.9265, 0.0776, 0.9585], ["Si", 0.6182, 0.6772, 0.6093], ["O", 0.4009, 0.6988, 0.8402], ["O", 0.9184, 0.9735, 0.9829], ["O", 0.407, 0.2078, 0.6426], ["Nb", 0.9084, 0.5518, 0.7655], ["Nb", 0.8665, 0.6092, 0.5943], ["O", 0.7705, 0.7203, 0.4832], ["O", 0.3817, 0.8826, 0.9864], ["Si", 0.7671, 0.7435, 0.6646], ["O", 0.8903, 0.4101, 0.7533], ["Nb", 0.4636, 0.521, 0.7401], ["O", 0.6671, 0.0048, 0.6962], ["Si", 0.3466, 0.8431, 0.478], ["Si", 0.0987, 0.971, 0.9203], ["O", 0.6578, 0.7501, 0.6424], ["Si", 0.6156, 0.5632, 0.4792], ["O", 0.7371, 0.7178, 0.7064], ["Si", 0.0077, 0.3741, 0.5188], ["O", 0.779, 0.8615, 0.8288], ["Nb", 0.6014, 0.3453, 0.7987], ["O", 0.5053, 0.1085, 0.8944], ["Nb", 0.1161, 0.1521, 0.495], ["O", 0.2182, 0.2683, 0.511], ["O", 0.1185, 0.4828, 0.6217], ["O", 0.2614, 0.2953, 0.7851], ["O", 0.9138, 0.0107, 0.8493], ["O", 0.125, 0.5956, 0.4417], ["O", 0.3356, 0.1336, 0.9511], ["O", 0.3677, 0.2017, 0.7184], ["Nb", 0.3867, 0.1966, 0.9107], ["O", 0.3452, 0.3752, 0.6691], ["O", 0.5652, 0.0628, 0.8252], ["O", 0.2409, 0.6089, 0.8858], ["Nb", 0.8987, 0.7584, 0.5064], ["Si", 0.2039, 0.3952, 0.8037], ["O", 0.909, 0.8436, 0.452], ["Nb", 0.9569, 0.3724, 0.8385], ["O", 0.4059, 0.6007, 0.5538], ["O", 0.8601, 0.9034, 0.7398], ["O", 0.018, 0.2701, 0.4941], ["O", 0.1446, 0.6788, 0.9853], ["Nb", 0.8125, 0.9754, 0.6983], ["Si", 0.3815, 0.4392, 0.4795], ["Nb", 0.1279, 0.6232, 0.6234], ["O", 0.2238, 0.4911, 0.9538], ["O", 0.7438, 0.6496, 0.8309], ["O", 0.9433, 0.3635, 0.6516], ["Si", 0.3333, 0.2617, 0.5281], ["Si", 0.3001, 0.6681, 0.566], ["O", 0.6235, 0.6121, 0.4386], ["O", 0.8779, 0.642, 0.895], ["O", 0.3809, 0.0674, 0.7868], ["O", 0.7129, 0.4897, 0.4892], ["Nb", 0.4849, 0.7211, 0.5383], ["O", 0.7556, 0.2213, 0.638], ["O", 0.5586, 0.5796, 0.8501], ["O", 0.0149, 0.6766, 0.6008], ["O", 0.4146, 0.5631, 0.6924], ["O", 0.9484, 0.5045, 0.8123], ["O", 0.0193, 0.7897, 0.7172], ["O", 0.8784, 0.2891, 0.8094], ["O", 0.7544, 0.1252, 0.7402], ["O", 0.9543, 0.1476, 0.7596], ["O", 0.7129, 0.6048, 0.5949], ["O", 0.9894, 0.2362, 0.8711], ["O", 0.1675, 0.4769, 0.7719], ["Nb", 0.4675, 0.2797, 0.6824], ["O", 0.2552, 0.7514, 0.4769], ["O", 0.4767, 0.3852, 0.7235], ["O", 0.3174, 0.9549, 0.497], ["Nb", 0.956, 0.7533, 0.9164], ["O", 0.2579, 0.1256, 0.4633], ["O", 0.8651, 0.2664, 0.706], ["Nb", 0.4431, 0.4966, 0.6474], ["O", 0.6283, 0.3839, 0.9551], ["O", 0.5793, 0.194, 0.7013], ["O", 0.4633, 0.0575, 0.4595], ["O", 0.917, 0.4781, 0.5957], ["Nb", 0.1535, 0.5981, 0.4957], ["O", 0.9053, 0.435, 0.881], ["O", 0.4919, 0.2287, 0.7858], ["O", 0.5912, 0.7841, 0.8397], ["O", 0.0414, 0.694, 0.4988], ["O", 0.6944, 0.4463, 0.8215], ["Nb", 0.1989, 0.628, 0.9423], ["O", 0.7998, 0.1144, 0.9581], ["O", 0.534, 0.7047, 0.9707], ["O", 0.1034, 0.3587, 0.8264], ["O", 0.8961, 0.4853, 0.4515], ["O", 0.1682, 0.289, 0.6251], ["O", 0.8866, 0.4143, 0.5172], ["Nb", 0.2897, 0.6023, 0.8421], ["O", 0.5055, 0.712, 0.9011], ["O", 0.0314, 0.9157, 0.773]]}, "structure_after_r2scan": {"lattice_angstrom": [[12.697, 0.0, 0.0], [0.0, 12.697, 0.0], [0.0, 0.0, 37.319]], "sites_fractional": [["Ga", 0.9842, 0.9536, 0.4343], ["In", 0.2742, 0.2547, 0.4261], ["Ga", 0.0105, 0.5262, 0.4218], ["In", 0.2333, 0.728, 0.4194], ["Ga", 0.4602, 0.9727, 0.4189], ["In", 0.7646, 0.2507, 0.4167], ["Ga", 0.5244, 0.5222, 0.4156], ["In", 0.7652, 0.7501, 0.429], ["Sb", 0.1084, 0.3619, 0.3888], ["Sb", 0.3806, 0.1249, 0.3775], ["Sb", 0.1091, 0.8707, 0.3831], ["Sb", 0.3813, 0.6215, 0.3789], ["Sb", 0.6153, 0.3681, 0.3801], ["Sb", 0.8894, 0.1019, 0.3852], ["Sb", 0.6164, 0.868, 0.3871], ["Sb", 0.8853, 0.6351, 0.3791], ["Ga", 0.996, 0.2428, 0.342], ["In", 0.2429, 0.9955, 0.3401], ["Ga", 0.0006, 0.753, 0.3378], ["In", 0.2396, 0.4857, 0.3422], ["Ga", 0.4979, 0.2473, 0.3374], ["In", 0.7437, 0.9956, 0.3416], ["Ga", 0.5022, 0.7514, 0.3403], ["In", 0.7521, 0.5008, 0.3402], ["Sb", 0.1164, 0.125, 0.2977], ["Sb", 0.3836, 0.375, 0.2977], ["Sb", 0.1164, 0.625, 0.2977], ["Sb", 0.3836, 0.875, 0.2977], ["Sb", 0.6164, 0.125, 0.2977], ["Sb", 0.8836, 0.375, 0.2977], ["Sb", 0.6164, 0.625, 0.2977], ["Sb", 0.8836, 0.875, 0.2977], ["Ga", 0.0, 0.0, 0.2552], ["In", 0.25, 0.25, 0.2552], ["Ga", 0.0, 0.5, 0.2552], ["In", 0.25, 0.75, 0.2552], ["Ga", 0.5, 0.0, 0.2552], ["In", 0.75, 0.25, 0.2552], ["Ga", 0.5, 0.5, 0.2552], ["In", 0.75, 0.75, 0.2552], ["Sb", 0.1164, 0.375, 0.2127], ["Sb", 0.3836, 0.125, 0.2127], ["Sb", 0.1164, 0.875, 0.2127], ["Sb", 0.3836, 0.625, 0.2127], ["Sb", 0.6164, 0.375, 0.2127], ["Sb", 0.8836, 0.125, 0.2127], ["Sb", 0.6164, 0.875, 0.2127], ["Sb", 0.8836, 0.625, 0.2127], ["Ga", 0.0, 0.25, 0.1701], ["In", 0.25, 0.0, 0.1701], ["Ga", 0.0, 0.75, 0.1701], ["In", 0.25, 0.5, 0.1701], ["Ga", 0.5, 0.25, 0.1701], ["In", 0.75, 0.0, 0.1701], ["Ga", 0.5, 0.75, 0.1701], ["In", 0.75, 0.5, 0.1701], ["Sb", 0.1164, 0.125, 0.1276], ["Sb", 0.3836, 0.375, 0.1276], ["Sb", 0.1164, 0.625, 0.1276], ["Sb", 0.3836, 0.875, 0.1276], ["Sb", 0.6164, 0.125, 0.1276], ["Sb", 0.8836, 0.375, 0.1276], ["Sb", 0.6164, 0.625, 0.1276], ["Sb", 0.8836, 0.875, 0.1276], ["Ga", 0.0046, 0.9964, 0.0863], ["In", 0.2436, 0.2507, 0.084], ["Ga", 0.0015, 0.4998, 0.0844], ["In", 0.2365, 0.7606, 0.0836], ["Ga", 0.4995, 0.0033, 0.085], ["In", 0.7347, 0.2668, 0.0889], ["Ga", 0.4917, 0.5124, 0.0864], ["In", 0.7544, 0.7441, 0.0833], ["Sb", 0.106, 0.3697, 0.0382], ["Sb", 0.3791, 0.1244, 0.0418], ["Sb", 0.1259, 0.9015, 0.0386], ["Sb", 0.3743, 0.6301, 0.0433], ["Sb", 0.6244, 0.4048, 0.0451], ["Sb", 0.8714, 0.1311, 0.055], ["Sb", 0.6128, 0.8732, 0.0423], ["Sb", 0.8917, 0.6198, 0.0387], ["Ga", 0.9478, 0.2552, 0.0056], ["In", 0.2883, 0.0032, 0.985], ["Ga", 0.0289, 0.7474, 0.0037], ["In", 0.2872, 0.4598, 0.0036], ["Ga", 0.5063, 0.265, 0.013], ["In", 0.7708, 0.9915, 0.0096], ["Ga", 0.4654, 0.7824, 0.0017], ["In", 0.7775, 0.4773, 0.9921], ["O", 0.4049, 0.3646, 0.512], ["O", 0.2996, 0.4517, 0.8259], ["O", 0.576, 0.0572, 0.7501], ["O", 0.1995, 0.6307, 0.543], ["Nb", 0.3016, 0.3082, 0.6156], ["Si", 0.6849, 0.542, 0.8426], ["Si", 0.6901, 0.6753, 0.7401], ["O", 0.0881, 0.4749, 0.5009], ["O", 0.1866, 0.0959, 0.7489], ["O", 0.3688, 0.3775, 0.4409], ["O", 0.8508, 0.6699, 0.6418], ["O", 0.0429, 0.055, 0.4612], ["O", 0.4496, 0.3243, 0.9157], ["O", 0.7168, 0.0109, 0.8719], ["Si", 0.8118, 0.929, 0.8617], ["Si", 0.2218, 0.5862, 0.7653], ["Nb", 0.0238, 0.3572, 0.6068], ["O", 0.6027, 0.1873, 0.9819], ["O", 0.8169, 0.3104, 0.9837], ["O", 0.8505, 0.8542, 0.8937], ["Si", 0.4983, 0.4026, 0.9457], ["Nb", 0.8931, 0.2282, 0.6551], ["O", 0.5749, 0.622, 0.7343], ["Si", 0.7038, 0.7621, 0.8153], ["O", 0.7617, 0.5774, 0.7535], ["Si", 0.6414, 0.1019, 0.7165], ["Nb", 0.7066, 0.2421, 0.9537], ["O", 0.507, 0.4936, 0.4679], ["Si", 0.3597, 0.0681, 0.4836], ["O", 0.6994, 0.2928, 0.7613], ["O", 0.1998, 0.6415, 0.8047], ["O", 0.5135, 0.4469, 0.7807], ["O", 0.1452, 0.0385, 0.8862], ["Nb", 0.6209, 0.1268, 0.8659], ["Nb", 0.3169, 0.1697, 0.7581], ["O", 0.9048, 0.0726, 0.6725], ["O", 0.8021, 0.3169, 0.4625], ["O", 0.4789, 0.5234, 0.9344], ["O", 0.6155, 0.2548, 0.8378], ["Nb", 0.8496, 0.2544, 0.7509], ["O", 0.3644, 0.8672, 0.4336], ["O", 0.6817, 0.2116, 0.9045], ["O", 0.4611, 0.8031, 0.4928], ["Si", 0.9561, 0.8181, 0.7485], ["O", 0.5259, 0.6006, 0.6206], ["O", 0.9226, 0.7127, 0.7695], ["O", 0.3423, 0.6794, 0.9391], ["O", 0.8776, 0.6608, 0.5456], ["O", 0.0646, 0.8538, 0.9017], ["O", 0.5747, 0.7573, 0.5755], ["Si", 0.5201, 0.6913, 0.8567], ["O", 0.2852, 0.2115, 0.8747], ["O", 0.3164, 0.2701, 0.5674], ["Si", 0.072, 0.6643, 0.7082], ["Nb", 0.0638, 0.0468, 0.7725], ["O", 0.434, 0.3719, 0.9833], ["O", 0.3548, 0.4494, 0.6041], ["O", 0.5394, 0.387, 0.6495], ["O", 0.3479, 0.5765, 0.7599], ["Si", 0.8397, 0.5194, 0.9006], ["O", 0.7237, 0.512, 0.8822], ["O", 0.0715, 0.6523, 0.9163], ["O", 0.899, 0.8758, 0.5266], ["O", 0.1172, 0.6514, 0.6685], ["Si", 0.4676, 0.6517, 0.9362], ["Si", 0.5124, 0.097, 0.7849], ["O", 0.3515, 0.784, 0.5519], ["Nb", 0.0221, 0.0943, 0.8644], ["O", 0.9817, 0.0379, 0.9187], ["O", 0.9973, 0.1696, 0.9705], ["O", 0.1224, 0.0949, 0.5325], ["Si", 0.8278, 0.4313, 0.4785], ["O", 0.8373, 0.4927, 0.9419], ["O", 0.157, 0.9616, 0.9552], ["O", 0.0505, 0.3542, 0.5565], ["O", 0.3007, 0.5333, 0.4839], ["O", 0.094, 0.0855, 0.8185], ["O", 0.9584, 0.2222, 0.6083], ["O", 0.5837, 0.6347, 0.511], ["O", 0.6842, 0.7623, 0.772], ["O", 0.3856, 0.1509, 0.5156], ["O", 0.941, 0.7593, 0.9622], ["O", 0.8174, 0.8656, 0.6625], ["O", 0.1725, 0.6579, 0.735], ["O", 0.2729, 0.6667, 0.6059], ["O", 0.9929, 0.5705, 0.7207], ["Si", 0.9234, 0.0746, 0.957], ["Si", 0.6199, 0.6782, 0.6063], ["O", 0.402, 0.6951, 0.84], ["O", 0.9087, 0.9704, 0.9809], ["O", 0.4005, 0.2084, 0.6377], ["Nb", 0.9038, 0.5476, 0.7611], ["Nb", 0.8688, 0.6105, 0.5912], ["O", 0.77, 0.7205, 0.4824], ["O", 0.387, 0.8802, 0.9812], ["Si", 0.7685, 0.7454, 0.6615], ["O", 0.8744, 0.4075, 0.7494], ["Nb", 0.4671, 0.5193, 0.7352], ["O", 0.6695, 0.0019, 0.6905], ["Si", 0.3473, 0.8429, 0.4767], ["Si", 0.0975, 0.9653, 0.9188], ["O", 0.658, 0.749, 0.64], ["Si", 0.6198, 0.5628, 0.478], ["O", 0.74, 0.7195, 0.7035], ["Si", 0.014, 0.3769, 0.5157], ["O", 0.7804, 0.8581, 0.8266], ["Nb", 0.6037, 0.3383, 0.7951], ["O", 0.4958, 0.1036, 0.8888], ["Nb", 0.1165, 0.152, 0.4914], ["O", 0.2239, 0.2747, 0.5011], ["O", 0.1269, 0.4835, 0.6154], ["O", 0.2645, 0.2852, 0.784], ["O", 0.9085, 0.0094, 0.8493], ["O", 0.1299, 0.5992, 0.4393], ["O", 0.3264, 0.1254, 0.9468], ["O", 0.3629, 0.2024, 0.7144], ["Nb", 0.3793, 0.1914, 0.9075], ["O", 0.3423, 0.3757, 0.6647], ["O", 0.5696, 0.0612, 0.8208], ["O", 0.2368, 0.5971, 0.8831], ["Nb", 0.9018, 0.7609, 0.5028], ["Si", 0.213, 0.3889, 0.8017], ["O", 0.9081, 0.8424, 0.4506], ["Nb", 0.9651, 0.3702, 0.8353], ["O", 0.41, 0.6042, 0.5515], ["O", 0.8664, 0.9024, 0.7347], ["O", 0.021, 0.2726, 0.4912], ["O", 0.147, 0.6805, 0.9832], ["Nb", 0.8171, 0.9787, 0.6938], ["Si", 0.3863, 0.4416, 0.4777], ["Nb", 0.1335, 0.6236, 0.6193], ["O", 0.2222, 0.4899, 0.9527], ["O", 0.7465, 0.6453, 0.8267], ["O", 0.9585, 0.3677, 0.6528], ["Si", 0.3309, 0.265, 0.5236], ["Si", 0.3035, 0.6708, 0.5632], ["O", 0.6292, 0.6111, 0.4373], ["O", 0.8794, 0.6383, 0.8926], ["O", 0.3893, 0.0563, 0.7798], ["O", 0.7153, 0.4873, 0.4881], ["Nb", 0.4885, 0.7245, 0.5355], ["O", 0.7616, 0.2451, 0.6481], ["O", 0.5613, 0.5742, 0.8458], ["O", 0.0176, 0.6757, 0.5984], ["O", 0.4185, 0.5594, 0.6876], ["O", 0.952, 0.4966, 0.8067], ["O", 0.0191, 0.7796, 0.7126], ["O", 0.8933, 0.2861, 0.8031], ["O", 0.7632, 0.1281, 0.7287], ["O", 0.9514, 0.1258, 0.7619], ["O", 0.7157, 0.6073, 0.5916], ["O", 0.9896, 0.2318, 0.8669], ["O", 0.1752, 0.4669, 0.7689], ["Nb", 0.463, 0.2786, 0.6775], ["O", 0.2572, 0.7502, 0.4758], ["O", 0.4795, 0.3833, 0.7177], ["O", 0.3184, 0.9526, 0.497], ["Nb", 0.9556, 0.7513, 0.9143], ["O", 0.2572, 0.1166, 0.4611], ["O", 0.9179, 0.2542, 0.7091], ["Nb", 0.4427, 0.495, 0.6419], ["O", 0.6244, 0.3784, 0.9516], ["O", 0.5748, 0.1901, 0.695], ["O", 0.4636, 0.0546, 0.4593], ["O", 0.9175, 0.4756, 0.5942], ["Nb", 0.1579, 0.6021, 0.4928], ["O", 0.9116, 0.4345, 0.8769], ["O", 0.4884, 0.2241, 0.7809], ["O", 0.5933, 0.7783, 0.8373], ["O", 0.0442, 0.6959, 0.4965], ["O", 0.6974, 0.4415, 0.8166], ["Nb", 0.1998, 0.6264, 0.9408], ["O", 0.8022, 0.1192, 0.9526], ["O", 0.533, 0.6976, 0.9692], ["O", 0.1115, 0.3598, 0.8255], ["O", 0.8991, 0.5029, 0.4519], ["O", 0.1617, 0.2867, 0.6232], ["O", 0.893, 0.4178, 0.5157], ["Nb", 0.2932, 0.5953, 0.8406], ["O", 0.5141, 0.7027, 0.8992], ["O", 0.0367, 0.9008, 0.77]]}, "definitions": "The barrier for holes is the channel's valence edge less the insulator's, and that for electrons is the insulator's conduction edge less the channel's. By our own rule, the glass's valence edge passes over one filled level for every 20 anions, which in oxides usually puts it 0.2 to 0.7 eV under the highest, and with nitrogen can put it further. Its conduction edge passes over up to as many empty levels that are spread over fewer than ten atoms.", "notes_on_the_results": {"caveats": ["The channel has next to no gap in this calculation, and any that the real one has would lower the barrier for electrons."]}, "run_times": ["r²SCAN and HSE06 on the channel's crystal in our DFT code (8 atoms): 296 s on 16 vCPUs (Intel Xeon).", "melt, quench and vibrations of the glass with PET-MAD, 6 runs (104 atoms): 958 to 1,610 s each on 4 vCPUs (AMD EPYC, Intel Xeon).", "r²SCAN relaxation of the glass in our DFT code, 6 runs (104 atoms): 196 to 941 s each on 16 vCPUs (AMD EPYC, Intel Xeon).", "levels of the glass in our DFT code, once with HSE06 and twice with dielectric-dependent PBE0, 6 runs (104 atoms): 243 to 630 s each on 16 vCPUs (AMD EPYC, Intel Xeon).", "melt and quench of the insulator on the channel with PET-MAD, 10 runs (269 atoms): 855 to 1,498 s each on 16 vCPUs (AMD EPYC, Intel Xeon).", "r²SCAN relaxation of the stack in our DFT code, 10 runs (269 atoms): 431 to 799 s each on 16 vCPUs (AMD EPYC, Intel Xeon)."]}